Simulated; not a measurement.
{"formula": "Ca4MgSe5", "space_group": "R-3m", "property": "surface energy and band edges", "of": {"face": "(1 0 -1 7)", "termination": "half a plane of Mg, with Se at 0.41 Å beneath it as cut"}, "method": {"name": "r²SCAN+rVV10 on a slab, with HSE06 for the band edges that are marked so", "program": "dft", "known_error": "In our tests on ten faces, ionisation energies were on average 0.4 eV off in HSE06 and 0.8 in r²SCAN, and up to 1.1 and 1.7 too low (MgO), and seven faces' affinities 0.3 and 0.4 eV off on average, and up to 0.9 and 1.2; the surface energy is untested."}, "notes": ["The cut leaves half of one plane on each side, and a face that ends in a whole plane can have very different values.", "The cut breaks 10.4 Ca–Se (2.93 to 2.95 Å) and 3.9 Mg–Se (2.80 Å) bonds per nm², for the two new faces together.", "The slab is bare and stoichiometric. A learned potential (PET-OMat) chose its cut and starting positions, from which r²SCAN+rVV10 relaxed it, with its middle held. A reconstruction may have been missed.", "The remaining notes are on the crystal's structure and ground state.", "The gap in r²SCAN+rVV10 is typically 20 to 30% too narrow, by our tests."], "caution": "Some of these results are doubtful; see the notes after them.", "structure": {"cell": {"a": 4.114, "c": 50.422}, "sites": [["Ca", "6c", 0, 0, 0.2009], ["Ca", "6c", 0, 0, 0.3974], ["Mg", "3a", 0, 0, 0], ["Se", "3b", 0, 0, 0.5], ["Se", "6c", 0, 0, 0.0983], ["Se", "6c", 0, 0, 0.3038]], "relaxed_in": "r²SCAN+rVV10", "starting_structure": "a calculated one from the Alexandria database", "slab": {"atoms": 120, "thickness_A": 19.2, "surface_cell": {"a": 8.23, "b": 18.86, "gamma": 96.3}}}, "values": {"surface_energy_J_per_m2": 0.66, "ionisation_energy_eV": 4.97, "electron_affinity_eV": 2.49, "ionisation_energy_hse06_eV": 5.21, "electron_affinity_hse06_eV": 2.22, "gap_at_face_eV": 2.49, "tensile_surface_stress_averaged_over_directions_N_per_m": 0.1, "outer_atoms_move_out_from_slab_middle_A": {"Mg": -0.7}}, "ground_state": {"method": "r²SCAN+rVV10", "program": "dft", "energy_above_hull_meV_per_atom": 14, "magnetic_order": "none"}, "notes_on_the_results": {"notes": ["Relaxing moves Mg atoms by up to 1.1 Å, so the values are of a face that has rearranged, and may no longer end as it was cut.", "Another cut of this face gives 0.71 J/m²."]}, "run_times": {"this_property": ["The learned potential PET-OMat, first guess at the structure, which DFT may not use (10 atoms): 9 s on 4 vCPUs (AMD EPYC).", "The learned potential PET-OMat, screening and relaxations of candidate slabs, 3 runs (at most 128 atoms): from 54 s (1 face) to 2.7 min (14 faces) on 16 vCPUs (AMD EPYC), summing to 5.2 min.", "r²SCAN+rVV10 relaxation in a fixed cell, 8 runs (cell with vacuum): from 22 s (40 atoms, 4 k-points, 4 steps) to 2.4 min (120 atoms, 2 k-points, 5 steps) on 16 vCPUs (Intel Xeon), summing to 8.9 min.", "r²SCAN+rVV10 single point, 11 runs: from 8 s (40 atoms, 5 k-points, cell with vacuum) to 4.5 min (120 atoms, 6 k-points, cell with vacuum) on 16 vCPUs, summing to 13 min.", "r²SCAN+rVV10 single point, 4 runs: from 21 s (10 atoms, 45 k-points) to 40 s (40 atoms, 3 k-points, cell with vacuum) on 4 vCPUs (Intel Xeon), summing to 2.0 min.", "r²SCAN+rVV10 single point with band energies, 4 runs (cell with vacuum): from 90 s (50 atoms, 10 k-points, bands at 21 k-points) to 9.6 min (120 atoms, 6 k-points, bands at 11 k-points) on 16 vCPUs, summing to 17 min.", "r²SCAN+rVV10 single point with band energies, 2 runs (10 atoms, bands at 1 k-point): 5 s (49 k-points) and 7 s (25 k-points) on 4 vCPUs (Intel Xeon).", "HSE06 single point with band energies (10 atoms, 49 k-points, bands at 1 k-point): 18 s on 16 vCPUs (Intel Xeon).", "HSE06 single point, 4 runs (cell with vacuum): from 68 s (30 atoms, 3 k-points) to 7.0 min (80 atoms, 2 k-points) on 16 vCPUs (Intel Xeon), summing to 16 min.", "Together these used 16 vCPU-hours.", "These runs were for 4 cuts of its faces together."]}}